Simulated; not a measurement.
{"formula": "NaLi4I5", "space_group": "I4/mmm", "property": "Bader charges", "method": {"name": "r²SCAN+rVV10, with Bader's analysis of the density", "program": "our DFT code", "known_error": "In our tests on over 100 crystals, our DFT code's and VASP's mean charges of an element differed by 0.01 e in the median, and by about 0.3 e at most, in perchlorates, where our DFT code's match a calculation with all the electrons."}, "notes": ["A Bader charge is not an oxidation state: in a salt it's usually smaller, and in an alloy it also counts how the atoms share the space.", "Our own script averages the atoms' charges, and gives any maximum of the density on a bond between two like atoms of a non-metal or metalloid to those atoms.", "The values leave out spin–orbit coupling.", "The remaining notes are on the crystal's structure and ground state.", "The gap of a halide in r²SCAN+rVV10 is typically 25 to 35% too narrow, by our tests.", "With spin–orbit coupling a gap in r²SCAN+rVV10 is usually too narrow, so it needn't be nearer the real one than the gap without."], "values": {"mean_charges_e": {"Na": 0.85, "Li": 0.91, "I": -0.9}, "mean_basin_volumes_Å3": {"Na": 9.3, "Li": 4.3, "I": 50.5}}, "structure": {"cell": {"a": 4.303, "c": 30.162}, "sites": [["Na", "2a", 0, 0, 0], ["Li", "4e", 0, 0, 0.2014], ["Li", "4e", 0, 0, 0.3969], ["I", "2b", 0, 0, 0.5], ["I", "4e", 0, 0, 0.1043], ["I", "4e", 0, 0, 0.2989]], "relaxed_in": "r²SCAN+rVV10", "starting_structure": "a calculated one from the Alexandria database"}, "ground_state": {"method": "r²SCAN+rVV10", "program": "our DFT code", "energy_above_hull_meV_per_atom": 11, "magnetic_order": "none"}, "run_times": {"this_property": ["Our DFT code, r²SCAN+rVV10 single point with Bader charges (10 atoms, 144 k-points): 24 s on 4 vCPUs (Intel Xeon)."]}}